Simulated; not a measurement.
{"formula": "LiCaCoF6", "space_group": "C2/c", "property": "orbital make-up of the electronic states", "method": {"name": "r²SCAN+U (U = 2.3 eV on Co), with Löwdin's projections of the states", "program": "our DFT code", "known_error": "In our tests on eleven compounds of Cr to Ni, VASP's U, which acts on other orbitals than our DFT code's, gave the d states 1 to 9 points more of the valence edge, in one made the lowest empty state another band's, and moved the d states' centre up by up to 0.4 eV and the anion's p down by up to 0.6 in the five where those were compared, while another choice of orbitals often changes a share by 10 to 60% of itself."}, "notes": ["Our DFT code projects the states on free atoms' orbitals, made orthogonal by Löwdin's method, and our own script averages over energy, so counts and shares are approximate.", "A shell's centre is the mean energy of the middle 80% of its filled states, over all its element's atoms, and its marks are the means around their 10% and 90% points. Its count includes its share of the bonds, so a formally empty shell has one too.", "What a shell has below the lowest energy that is counted, as in the 2s bands of N, O and F, is left out, so its count can be short.", "Energies are from the valence-band top, and states are counted down to −12 eV. A shell may have gaps between its marks, so its centre is a mean and needn't be a level. Weight in a distant band can pull a mark far out, and the centre too.", "The U lowers the filled states of the shell that it acts on and raises the empty ones, so these figures depend on its size.", "The shares of the highest filled and the lowest empty state are means over any states that are degenerate with them. Those within 0.3 eV can differ, since a flatter band nearby can outweigh that state.", "The rest of the states lies in shells that aren't named, such as most elements' outer s, or in no orbital, as between the atoms. Most metals' empty p shells aren't projected on, so their neighbours' counts and shares take in part of that weight.", "The empty d shell of Ca is projected on for the shares, and not for the counts.", "The d shell of Ca is wide enough to take in part of the neighbours' states, so its weight in the filled states can be too high.", "The remaining notes are on the crystal's structure and ground state.", "In our tests on five chlorides and bromides, the gap in r²SCAN with a U was up to 1.5 eV too narrow. We have tested no fluoride, whose gap may be several eV too narrow.", "r²SCAN+U can choose the wrong magnetic order, or give one to a crystal that really has none.", "With a U, an order of the d orbitals can distort a crystal far more than it really does."], "caution": "The crystal's structure or ground state is in some doubt; see the notes after the results.", "values": {"filled_shells": {"Co 3d": {"electrons_per_atom": 6.6, "centre_eV": -4.29, "lower_mark_eV": -6.3, "upper_mark_eV": -0.3}, "F 2p": {"electrons_per_atom": 5.7, "centre_eV": -2.05, "lower_mark_eV": -3.7, "upper_mark_eV": -0.9}}, "shares_within_0.3_eV_of_the_valence_band_top_percent": {"F 2p": 58, "Co 3d": 40, "Ca 3d": 1, "the rest": 1}, "shares_within_0.3_eV_of_the_conduction_band_bottom_percent": {"Co 3d": 87, "F 2p": 12, "the rest": 1}, "shares_of_the_highest_filled_state_percent": {"Co 3d": 52, "F 2p": 48, "the rest": 1}, "shares_of_the_lowest_empty_state_percent": {"Co 3d": 85, "F 2p": 13, "the rest": 1}}, "structure": {"cell": {"a": 5.115, "b": 8.706, "c": 9.84, "beta": 90.2}, "sites": [["Li", "4e", 0, 0.3306, 0.25], ["Ca", "4a", 0, 0, 0], ["Co", "4e", 0, 0.6668, 0.25], ["F", "8f", 0.1446, 0.493, 0.8599], ["F", "8f", 0.1697, 0.1849, 0.8611], ["F", "8f", 0.1872, 0.1744, 0.3602]], "relaxed_in": "r²SCAN+U (U = 2.3 eV on Co)", "starting_structure": "a calculated one from the Materials Project"}, "ground_state": {"method": "r²SCAN+U", "program": "our DFT code", "energy_above_hull_meV_per_atom": 7, "magnetic_order": "antiferromagnetic", "kind_of_order_is_decided_in_this_method": false}, "notes_on_the_results": {"notes": ["The remaining notes are on the crystal's structure and ground state.", "The crystal's relaxation began in space group P-31c with 18 atoms in the primitive cell, and didn't keep that symmetry.", "The magnetic order is undecided, since the lowest states are too close to rank with confidence.", "The gap depends on the order: in r²SCAN+U and on the same k-points, another state, with a net moment of 4.0 μB per formula unit, has a gap that is 0.06 eV narrower.", "The electrons with a U may settle in several states, and this is the lowest that a search found in this cell."]}, "run_times": {"this_property": ["Our DFT code, r²SCAN+U single point with density of states, 2 runs (18 atoms, 108 k-points, 1,014-point k-mesh for the density of states, spin-polarised): 2.0 to 2.3 min each on 16 vCPUs (AMD EPYC).", "Of these, the runs added for the analysis of the shells (methods run: r²SCAN+U) used 37 vCPU-minutes.", "Of these, the runs added for the analysis of the band edges (methods run: r²SCAN+U) used 33 vCPU-minutes.", "A calculation may also rest on runs that weren't added for it."]}}